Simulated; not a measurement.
{"material": "amorphous SiO₂/largely crystalline HfO₂ with an oxide layer of 75% Sr and 25% Y", "family": "dipole layers between amorphous silica and largely crystalline hafnia", "design": {"dopant": "Y", "codopant": "Sr", "share": 75}, "added_cations_1e14_per_cm2": {"Sr": 5.44, "Y": 1.81}, "method": "Learned potentials made this structure. NEP89 quenched the two films, and PET-MAD relaxed them, and then, with every mass set to 25 u, melted the middle of the stack at 5000 K, held it at 3200 K for 4.5 ps, cooled it to 1400 K in 9 ps and then to 100 K, and relaxed it. r²SCAN at 500 eV (PAW, Γ point, dipole correction) then relaxed it for up to 12 steps, towards 0.12 eV/Å. Atoms tagged 0 stayed where the potentials put them, and those tagged 2 moved as one body. The undoped stacks' and crystalline oxides' values were calculated beforehand in the DFT code, with the same PAW files. A threshold shift is the vacuum step of a blank, which is the same stack with a layer of HfO₂, less this stack's.", "check_against_measurements": "This method missed its check: for six elements, differences between mean shifts were 0.32 V off, where 0.25 was allowed and predicting no change gives 0.44. That supports a large change's direction, and not its size. The other quantities are unchecked. Measured with Sr alone, in other stacks: the most negative of five caps of unknown dose (Kirsch et al., Applied Physics Letters, 2008), whose shifts were 0.25 to 0.6 V in size (Sivasubramani et al., VLSI Symposium 2007). Measured with Y alone, in other stacks: −0.14 V for 0.1 nm of its oxide, and −0.22 V for 0.7 nm (Zheng et al., IEEE Transactions on Electron Devices, 2022).", "limits": "There is no silicon channel, gate metal or fixed charge, and the layer was put at the interface by hand. The potentials have no explicit long-range electrostatics. PET-MAD's energies favour large dipoles more than r²SCAN's do, so it probably exaggerates differences between layers. The slab's free faces can set its gap. The melt's height is fixed by an assumed volume for each oxide, which the added thickness mostly repeats.", "note": "This is one small glass. Its step scatters from glass to glass by 0.6 to 1.2 V, depending on the layer, so only the mean of many is a prediction. A state's shares are as the DFT code divides it among the atoms, and another division would give other shares.", "zero_of_the_shifts": "The blank only adds HfO₂ to HfO₂, which should shift nothing, yet its vacuum step lies 0.26 ± 0.05 V from that of the stack with no layer, for an unknown cause. So the zero of these shifts is unsure by about that much, and those from the blank were mostly more negative than the measured ones.", "threshold_shift_of_all_cells_V": {"mean": -1.021, "standard_error": 0.069, "cells": 126, "mean_from_the_stack_with_no_layer": -0.76}, "r2SCAN": {"vacuum_step_hafnia_less_silica_eV": -0.707, "slab_gap_eV": 3.997, "highest_filled_state_shares": {"Si": 0.01, "O": 0.93, "Hf": 0.01, "Sr": 0.03, "Y": 0.02}, "lowest_empty_state_shares": {"Si": 0.11, "O": 0.58, "Hf": 0.2, "Sr": 0.06, "Y": 0.05}, "threshold_shift_V": -1.315, "largest_force_left_eV_per_angstrom": 0.104, "dopants": {"Sr": {"effective_coordination_number": 4.79, "oxygen_bond_angstrom": 2.491, "share_of_its_oxygens_on_Si": 0.65, "share_of_its_oxygens_on_Hf": 0.35}, "Y": {"effective_coordination_number": 4.01, "oxygen_bond_angstrom": 2.192, "share_of_its_oxygens_on_Si": 0.6, "share_of_its_oxygens_on_Hf": 0.3}}, "Si_O_Si_bridges": 41, "oxygens_on_one_Si": 14, "O_O_bonds": 0}, "structure_from_the_learned_potentials": {"cell_angstrom": [10.5, 10.5, 29.0], "elements": "Si O Si O Si O Si Si O O O Si O Si O O O Si O O O O Si O Si O O O O Si O O O O O O Si Si Si Si Si O O O O O Si O O O O O O O O O Si O O O Si Si O O O Si O Si O O Si Si O O Hf Hf O O Hf O Hf O O O O Hf Hf O Hf O Hf O O Hf O O O O O Hf O Hf O O O O Hf O O O O Hf O O Hf O O Hf Hf O O Hf O Hf Hf O Hf O O O Hf O O O Hf O O O O O O Hf Hf O O Sr O Sr Sr O O Y O O Sr O O Y Sr O Sr", "tags": "01010000111111011111110110011001001011101000011110000010000101001101001012122112212112211222111221112121111122121111221112221212122122122212122211111111111111111", "positions_angstrom": [[3.743, 9.258, 7.244], [4.882, 4.243, 10.666], [0.996, 9.025, 6.403], [3.896, 1.747, 10.864], [5.669, 6.847, 7.411], [3.729, 0.395, 7.458], [1.188, 6.043, 6.084], [9.689, 3.949, 5.852], [9.284, 9.226, 12.546], [3.008, 9.189, 15.044], [6.834, 2.69, 11.347], [10.206, 0.657, 9.585], [1.646, 7.976, 10.475], [1.451, 4.41, 10.867], [6.398, 7.084, 8.836], [8.764, 7.017, 15.001], [3.376, 2.623, 13.441], [8.912, 6.117, 16.316], [0.149, 4.763, 9.985], [9.234, 9.892, 9.967], [3.904, 7.292, 12.122], [1.06, 3.265, 11.912], [3.985, 4.706, 6.205], [9.064, 3.546, 12.71], [3.729, 1.346, 12.57], [5.349, 4.508, 5.279], [6.988, 3.467, 7.113], [9.84, 1.907, 10.544], [2.68, 0.065, 12.836], [10.188, 5.199, 8.518], [9.614, 4.097, 7.479], [0.498, 9.907, 14.477], [8.946, 6.193, 8.802], [3.477, 3.138, 6.443], [1.886, 5.704, 11.755], [4.702, 2.614, 8.525], [6.365, 4.222, 11.384], [8.431, 9.165, 11.164], [3.97, 3.126, 9.943], [4.295, 1.884, 7.141], [10.094, 2.536, 12.042], [2.595, 9.152, 6.095], [4.532, 5.652, 7.455], [8.241, 4.316, 5.147], [0.747, 9.041, 8.014], [2.536, 3.832, 9.79], [2.352, 7.31, 11.806], [8.207, 7.556, 10.86], [1.597, 8.081, 13.037], [8.18, 1.117, 6.108], [0.695, 7.567, 5.736], [9.844, 1.242, 8.118], [0.072, 10.287, 5.915], [0.232, 5.026, 5.266], [1.263, 0.072, 9.819], [2.716, 5.594, 5.68], [6.854, 4.629, 5.961], [5.634, 1.477, 6.328], [7.288, 1.22, 8.519], [10.248, 1.215, 12.94], [9.772, 1.103, 6.467], [9.658, 10.407, 13.663], [5.046, 8.304, 6.908], [3.22, 8.6, 8.638], [7.33, 5.201, 10.518], [7.668, 6.533, 9.689], [6.85, 6.189, 6.471], [1.747, 9.067, 9.297], [0.929, 5.877, 7.695], [10.278, 2.436, 5.668], [1.954, 9.45, 13.872], [7.044, 1.832, 7.023], [2.285, 7.034, 17.769], [3.074, 2.985, 21.84], [5.65, 1.171, 18.644], [1.825, 6.476, 23.427], [5.928, 4.731, 23.851], [2.686, 4.67, 15.908], [2.883, 10.12, 19.634], [0.678, 4.727, 23.853], [1.826, 2.979, 23.427], [4.296, 1.208, 20.21], [8.323, 2.978, 21.841], [4.369, 2.871, 18.116], [7.156, 5.083, 19.29], [9.737, 8.227, 22.323], [7.075, 2.979, 23.427], [7.113, 7.843, 19.727], [3.017, 3.002, 19.588], [0.681, 8.227, 23.847], [4.488, 8.231, 22.322], [5.602, 9.98, 22.037], [4.384, 4.906, 20.236], [5.987, 4.328, 17.177], [9.504, 2.748, 18.149], [0.68, 1.229, 23.85], [8.322, 6.482, 21.84], [6.874, 2.715, 18.034], [5.118, 6.195, 17.716], [5.634, 6.464, 19.598], [3.121, 4.732, 23.799], [8.779, 6.413, 19.652], [0.351, 6.475, 22.037], [1.618, 8.518, 20.038], [4.163, 7.938, 20.016], [0.32, 6.471, 19.133], [8.057, 9.914, 19.679], [9.53, 8.376, 20.155], [0.353, 2.979, 22.036], [3.072, 9.978, 21.839], [9.479, 10.03, 18.152], [9.738, 4.727, 22.324], [1.796, 1.34, 19.909], [8.963, 7.194, 17.619], [0.263, 1.295, 18.535], [1.498, 10.068, 18.038], [8.372, 1.232, 23.798], [1.824, 9.977, 23.424], [0.31, 8.43, 18.46], [9.547, 1.195, 20.189], [6.78, 10.1, 18.134], [9.738, 1.23, 22.323], [5.93, 1.229, 23.852], [7.074, 6.48, 23.426], [8.239, 2.992, 19.613], [3.122, 8.229, 23.797], [2.354, 6.631, 19.84], [3.122, 1.231, 23.792], [5.665, 8.355, 15.504], [8.369, 4.73, 23.795], [4.488, 4.73, 22.324], [9.443, 4.601, 20.277], [8.373, 8.23, 23.799], [8.322, 9.981, 21.841], [1.445, 4.922, 17.335], [5.602, 2.98, 22.038], [3.073, 6.48, 21.84], [5.931, 8.232, 23.85], [4.134, 10.27, 18.036], [0.349, 9.978, 22.037], [2.0, 4.695, 19.377], [4.49, 1.229, 22.321], [7.076, 9.98, 23.428], [5.601, 6.481, 22.036], [7.035, 1.22, 20.096], [7.038, 2.419, 13.91], [8.36, 0.243, 14.52], [8.712, 5.899, 12.925], [5.253, 8.931, 13.274], [6.954, 9.749, 11.332], [7.659, 5.099, 16.452], [6.208, 0.989, 10.324], [10.3, 5.284, 16.358], [5.412, 3.529, 15.513], [7.802, 9.052, 16.181], [6.33, 4.789, 12.882], [1.648, 2.78, 17.776], [4.067, 8.333, 16.798], [3.992, 4.954, 13.789], [5.226, 0.804, 12.819], [3.246, 2.295, 15.932]]}, "structure_after_r2SCAN": {"cell_angstrom": [10.5, 10.5, 29.0], "elements": "Si O Si O Si O Si Si O O O Si O Si O O O Si O O O O Si O Si O O O O Si O O O O O O Si Si Si Si Si O O O O O Si O O O O O O O O O Si O O O Si Si O O O Si O Si O O Si Si O O Hf Hf O O Hf O Hf O O O O Hf Hf O Hf O Hf O O Hf O O O O O Hf O Hf O O O O Hf O O O O Hf O O Hf O O Hf Hf O O Hf O Hf Hf O Hf O O O Hf O O O Hf O O O O O O Hf Hf O O Sr O Sr Sr O O Y O O Sr O O Y Sr O Sr", "tags": "01010000111111011111110110011001001011101000011110000010000101001101001012122112212112211222111221112121111122121111221112221212122122122212122211111111111111111", "positions_angstrom": [[3.743, 9.258, 7.244], [4.827, 4.134, 10.745], [0.996, 9.025, 6.403], [3.907, 1.609, 10.781], [5.669, 6.847, 7.411], [3.729, 0.395, 7.458], [1.188, 6.043, 6.084], [9.689, 3.949, 5.852], [9.559, 9.154, 12.404], [3.265, 9.006, 14.897], [6.865, 2.629, 11.283], [10.228, 0.576, 9.55], [1.613, 7.909, 10.43], [1.499, 4.335, 10.786], [6.398, 7.084, 8.836], [9.044, 6.763, 14.799], [3.419, 2.437, 13.334], [9.128, 5.795, 16.076], [0.159, 4.728, 9.974], [9.292, 9.76, 9.842], [4.04, 7.288, 11.781], [1.133, 3.205, 11.845], [3.985, 4.706, 6.205], [9.161, 3.331, 12.724], [3.786, 1.173, 12.463], [5.349, 4.508, 5.279], [6.988, 3.467, 7.113], [9.851, 1.749, 10.592], [2.783, -0.138, 12.706], [10.188, 5.199, 8.518], [9.614, 4.097, 7.479], [0.696, 9.688, 14.429], [8.946, 6.193, 8.802], [3.477, 3.138, 6.443], [2.032, 5.606, 11.625], [4.702, 2.614, 8.525], [6.365, 4.146, 11.343], [8.572, 9.08, 11.122], [3.966, 3.031, 9.94], [4.295, 1.884, 7.141], [10.236, 2.386, 12.052], [2.595, 9.152, 6.095], [4.532, 5.652, 7.455], [8.241, 4.316, 5.147], [0.747, 9.041, 8.014], [2.532, 3.713, 9.692], [2.47, 7.21, 11.661], [8.21, 7.479, 10.871], [1.786, 7.863, 12.99], [8.18, 1.117, 6.108], [0.695, 7.567, 5.736], [9.844, 1.242, 8.118], [0.072, 10.287, 5.915], [0.232, 5.026, 5.266], [1.297, 0.042, 9.81], [2.716, 5.594, 5.68], [6.854, 4.629, 5.961], [5.634, 1.477, 6.328], [7.288, 1.22, 8.519], [10.572, 1.104, 12.958], [9.772, 1.103, 6.467], [9.91, 10.274, 13.585], [5.046, 8.304, 6.908], [3.22, 8.6, 8.638], [7.28, 5.12, 10.411], [7.653, 6.493, 9.679], [6.85, 6.189, 6.471], [1.746, 9.034, 9.294], [0.929, 5.877, 7.695], [10.278, 2.436, 5.668], [2.144, 9.245, 13.79], [7.044, 1.832, 7.023], [2.571, 6.729, 17.537], [3.372, 2.645, 21.574], [5.94, 0.855, 18.404], [2.123, 6.137, 23.161], [6.226, 4.392, 23.584], [2.881, 4.378, 15.799], [3.161, 9.788, 19.388], [0.977, 4.388, 23.587], [2.124, 2.639, 23.16], [4.577, 0.875, 19.954], [8.622, 2.639, 21.575], [4.648, 2.563, 17.899], [7.44, 4.765, 19.008], [10.035, 7.887, 22.056], [7.374, 2.64, 23.161], [7.399, 7.531, 19.515], [3.277, 2.666, 19.355], [0.979, 7.888, 23.581], [4.786, 7.891, 22.056], [5.901, 9.641, 21.771], [4.692, 4.583, 19.966], [6.221, 4.024, 16.971], [9.786, 2.391, 17.866], [0.979, 0.89, 23.584], [8.62, 6.142, 21.574], [7.153, 2.402, 17.775], [5.402, 5.91, 17.48], [5.928, 6.147, 19.362], [3.42, 4.393, 23.533], [9.066, 6.07, 19.399], [0.649, 6.136, 21.771], [1.889, 8.178, 19.788], [4.455, 7.623, 19.753], [0.599, 6.109, 18.8], [8.324, 9.545, 19.425], [9.828, 8.018, 19.889], [0.651, 2.64, 21.77], [3.37, 9.639, 21.573], [9.749, 9.67, 17.9], [10.036, 4.388, 22.058], [2.065, 0.987, 19.674], [9.151, 6.844, 17.388], [0.536, 0.934, 18.292], [1.784, 9.724, 17.788], [8.671, 0.893, 23.532], [2.122, 9.638, 23.158], [0.602, 8.085, 18.196], [9.835, 0.866, 19.925], [7.034, 9.75, 17.894], [10.036, 0.89, 22.057], [6.228, 0.89, 23.586], [7.372, 6.14, 23.16], [8.538, 2.648, 19.338], [3.421, 7.89, 23.531], [2.665, 6.316, 19.585], [3.42, 0.891, 23.526], [5.913, 8.066, 15.258], [8.668, 4.391, 23.529], [4.786, 4.391, 22.057], [9.731, 4.256, 20.0], [8.671, 7.89, 23.533], [8.62, 9.641, 21.575], [1.606, 4.584, 17.193], [5.9, 2.64, 21.772], [3.371, 6.14, 21.574], [6.229, 7.892, 23.583], [4.404, 9.975, 17.788], [0.647, 9.639, 21.771], [2.273, 4.372, 19.211], [4.788, 0.89, 22.055], [7.374, 9.64, 23.162], [5.9, 6.142, 21.769], [7.327, 0.879, 19.837], [7.224, 2.231, 13.831], [8.578, 0.086, 14.396], [8.807, 5.678, 12.779], [5.397, 8.764, 13.102], [7.145, 9.743, 11.382], [7.862, 4.778, 16.116], [6.258, 0.888, 10.34], [10.502, 4.948, 16.131], [5.569, 3.248, 15.325], [8.078, 8.762, 15.948], [6.426, 4.726, 12.826], [1.911, 2.459, 17.597], [4.362, 8.033, 16.608], [4.099, 4.739, 13.735], [5.297, 0.658, 12.679], [3.458, 1.976, 15.772]]}, "run_times": ["melt and quench of 2 cells with the learned potential PET-MAD, 64 runs (161 atoms): 2,506 to 7,075 s each on 4 vCPUs (AMD EPYC, Intel Xeon).", "r²SCAN relaxation, 128 runs (161 atoms): 135 to 1,122 s each on 16 vCPUs (AMD EPYC, Intel Xeon).", "HSE06 single point, 4 runs (161 atoms): 545 to 1,214 s each on 16 vCPUs (AMD EPYC, Intel Xeon)."]}